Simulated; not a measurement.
{"material": "amorphous SiO₂/largely crystalline HfO₂ with an oxide layer of 75% Nb and 25% Sr", "family": "dipole layers between amorphous silica and largely crystalline hafnia", "design": {"dopant": "Sr", "codopant": "Nb", "share": 75}, "added_cations_1e14_per_cm2": {"Nb": 5.44, "Sr": 1.81}, "method": "Learned potentials made this structure. NEP89 quenched the two films, and PET-MAD relaxed them, and then, with every mass set to 25 u, melted the middle of the stack at 5000 K, held it at 3200 K for 4.5 ps, cooled it to 1400 K in 9 ps and then to 100 K, and relaxed it. r²SCAN at 500 eV (PAW, Γ point, dipole correction) then relaxed it for up to 12 steps, towards 0.12 eV/Å. Atoms tagged 0 stayed where the potentials put them, and those tagged 2 moved as one body. The undoped stacks' and crystalline oxides' values were calculated beforehand in the DFT code, with the same PAW files. A threshold shift is the vacuum step of a blank, which is the same stack with a layer of HfO₂, less this stack's.", "check_against_measurements": "This method missed its check: for six elements, differences between mean shifts were 0.32 V off, where 0.25 was allowed and predicting no change gives 0.44. That supports a large change's direction, and not its size. The other quantities are unchecked. No measured shift was compared for Nb. Measured with Sr alone, in other stacks: the most negative of five caps of unknown dose (Kirsch et al., Applied Physics Letters, 2008), whose shifts were 0.25 to 0.6 V in size (Sivasubramani et al., VLSI Symposium 2007).", "limits": "There is no silicon channel, gate metal or fixed charge, and the layer was put at the interface by hand. The potentials have no explicit long-range electrostatics. PET-MAD's energies favour large dipoles more than r²SCAN's do, so it probably exaggerates differences between layers. The slab's free faces can set its gap. The melt's height is fixed by an assumed volume for each oxide, which the added thickness mostly repeats.", "note": "This is one small glass. Its step scatters from glass to glass by 0.6 to 1.2 V, depending on the layer, so only the mean of many is a prediction. A state's shares are as the DFT code divides it among the atoms, and another division would give other shares.", "zero_of_the_shifts": "The blank only adds HfO₂ to HfO₂, which should shift nothing, yet its vacuum step lies 0.26 ± 0.05 V from that of the stack with no layer, for an unknown cause. So the zero of these shifts is unsure by about that much, and those from the blank were mostly more negative than the measured ones.", "threshold_shift_of_all_cells_V": {"mean": -0.516, "standard_error": 0.071, "cells": 128, "mean_from_the_stack_with_no_layer": -0.252}, "r2SCAN": {"vacuum_step_hafnia_less_silica_eV": -0.95, "slab_gap_eV": 3.459, "highest_filled_state_shares": {"O": 0.95, "Si": 0.0, "Hf": 0.03, "Nb": 0.02, "Sr": 0.0}, "lowest_empty_state_shares": {"O": 0.31, "Si": 0.01, "Hf": 0.04, "Nb": 0.64, "Sr": 0.0}, "threshold_shift_V": -0.668, "largest_force_left_eV_per_angstrom": 0.429, "dopants": {"Nb": {"effective_coordination_number": 4.9, "oxygen_bond_angstrom": 1.941, "share_of_its_oxygens_on_Si": 0.19, "share_of_its_oxygens_on_Hf": 0.74}, "Sr": {"effective_coordination_number": 6.36, "oxygen_bond_angstrom": 2.523, "share_of_its_oxygens_on_Si": 0.31, "share_of_its_oxygens_on_Hf": 0.46}}, "Si_O_Si_bridges": 42, "oxygens_on_one_Si": 12, "O_O_bonds": 0}, "structure_from_the_learned_potentials": {"cell_angstrom": [10.5, 10.5, 30.0], "elements": "O O O O O O Si Si O Si Si O Si Si O O O Si O O O O O Si O Si O O O O O O Si O O Si Si Si O Si O O O O Si O O O Si O O Si Si Si O Si O O O Si O Si O O O Si O O O Si O O O Hf O Hf O O Hf O O O O O Hf Hf O O O O O O Hf O Hf O O O O Hf O O O O O O Hf Hf Hf Hf O O Hf O O O Hf Hf O O O Hf O O O Hf Hf Hf O Hf O O O Hf Hf O O Hf O O O O O Hf O O O O Nb O O O O O O Nb Nb O Nb O Nb O Sr O O Sr O Nb O", "tags": "0100101101011100000011111000011001011101100101010000111000100011111111112112211222121222121121121111222111121211222221222121222221211211121121111111111111111111111111111", "positions_angstrom": [[6.141, 8.973, 7.552], [1.313, 4.576, 13.258], [9.391, 1.949, 9.312], [10.166, 5.298, 6.506], [1.058, 7.909, 10.172], [6.963, 2.756, 8.664], [8.357, 3.218, 9.461], [1.844, 0.465, 13.089], [1.742, 6.793, 5.734], [4.549, 8.785, 10.705], [8.683, 5.002, 7.112], [8.688, 0.125, 11.449], [1.311, 6.128, 13.778], [10.171, 8.802, 19.235], [5.403, 3.307, 6.707], [3.148, 7.397, 7.911], [1.824, 9.548, 8.235], [3.17, 6.574, 6.506], [3.683, 3.306, 8.684], [4.172, 9.455, 9.301], [5.398, 9.945, 11.46], [6.589, 4.403, 12.965], [7.089, 9.516, 13.652], [3.801, 3.289, 10.316], [5.148, 7.322, 10.425], [0.199, 6.823, 6.256], [8.494, 9.266, 6.828], [4.538, 7.1, 5.778], [6.724, 8.22, 5.257], [4.424, 1.858, 10.77], [1.357, 1.983, 12.89], [7.877, 6.436, 6.891], [0.592, 8.653, 8.822], [2.378, 3.485, 11.06], [10.077, 9.801, 9.305], [9.006, 0.377, 9.853], [1.648, 8.393, 11.588], [8.553, 9.97, 12.962], [7.638, 0.006, 9.066], [9.06, 7.078, 13.746], [1.582, 7.206, 18.857], [3.407, 5.007, 6.758], [8.854, 4.558, 8.686], [1.318, 7.197, 12.586], [5.357, 8.448, 6.195], [8.631, 5.912, 12.683], [4.016, 9.436, 6.537], [7.01, 5.735, 10.665], [8.147, 7.855, 6.046], [7.968, 3.675, 6.427], [6.979, 1.038, 6.719], [7.304, 10.127, 7.54], [4.775, 0.861, 12.017], [5.498, 5.78, 10.132], [5.721, 1.643, 13.035], [4.506, 4.257, 7.673], [0.11, 7.644, 7.658], [5.345, 5.358, 8.587], [9.273, 8.48, 12.945], [3.329, 9.028, 7.986], [9.567, 7.525, 5.278], [6.842, 2.643, 7.055], [8.271, 3.593, 11.058], [9.079, 0.51, 14.062], [3.257, 8.469, 11.62], [7.68, 4.896, 11.86], [4.647, 4.597, 10.854], [1.082, 9.671, 19.178], [5.455, 7.456, 15.054], [2.235, 3.352, 12.676], [1.147, 9.868, 12.088], [1.624, 10.445, 14.614], [10.349, 3.574, 24.741], [8.604, 1.066, 20.646], [7.098, 2.497, 15.076], [10.347, 10.265, 23.216], [5.098, 9.146, 22.929], [7.104, 2.083, 19.728], [5.282, 6.428, 20.474], [5.097, 6.424, 22.73], [5.098, 3.895, 22.92], [6.845, 3.575, 24.739], [3.428, 0.043, 21.072], [8.597, 9.15, 22.923], [5.218, 1.1, 20.406], [6.847, 5.013, 23.21], [10.35, 6.381, 24.681], [10.345, 1.131, 24.693], [6.897, 5.264, 21.142], [1.596, 9.145, 22.924], [4.082, 7.934, 20.103], [3.338, 5.298, 20.827], [1.596, 7.672, 24.313], [6.832, 10.481, 21.092], [8.824, 6.214, 16.957], [8.598, 3.9, 22.927], [8.609, 2.719, 17.514], [8.198, 7.338, 15.116], [10.18, 0.004, 16.794], [2.977, 8.517, 18.58], [5.105, 1.174, 22.732], [8.597, 6.427, 22.727], [3.344, 8.821, 24.743], [5.619, 5.439, 18.734], [8.897, 9.934, 19.335], [7.006, 7.656, 20.01], [5.319, 6.078, 16.707], [1.597, 2.426, 24.318], [7.139, 9.148, 18.569], [5.097, 7.674, 24.316], [7.198, 5.085, 16.751], [3.585, 1.508, 18.925], [10.35, 5.011, 23.21], [3.348, 6.378, 24.685], [1.602, 6.422, 22.727], [10.346, 8.822, 24.74], [3.347, 10.259, 23.215], [6.905, 3.66, 18.409], [6.847, 6.381, 24.684], [6.848, 8.823, 24.742], [8.598, 1.179, 22.732], [1.688, 0.826, 20.507], [1.599, 3.892, 22.923], [2.759, 10.071, 17.175], [3.349, 3.572, 24.74], [3.348, 5.011, 23.21], [8.596, 7.677, 24.312], [5.099, 2.427, 24.314], [3.35, 1.13, 24.684], [8.547, 6.323, 20.596], [1.593, 1.172, 22.735], [10.402, 0.206, 21.196], [5.461, 10.256, 18.729], [6.848, 10.265, 23.217], [8.697, 1.347, 15.855], [8.588, 5.123, 18.925], [10.156, 7.768, 20.524], [8.598, 2.427, 24.318], [0.158, 2.172, 15.534], [7.614, 10.132, 16.639], [6.852, 1.132, 24.692], [10.226, 5.274, 21.165], [2.082, 2.702, 20.615], [1.374, 6.187, 20.506], [3.443, 0.398, 12.835], [5.698, 2.333, 17.391], [1.032, 2.186, 17.961], [1.203, 4.616, 19.234], [1.193, 0.851, 16.348], [6.725, 7.735, 17.208], [3.634, 3.313, 13.482], [2.446, 6.337, 14.85], [3.476, 4.269, 17.838], [10.367, 6.444, 14.491], [10.274, 4.888, 16.941], [4.407, 0.995, 17.157], [5.687, 3.279, 14.15], [4.992, 3.173, 20.18], [6.601, 8.902, 15.385], [9.381, 7.866, 18.091], [3.301, 3.65, 19.523], [5.141, 10.117, 15.837], [3.261, 8.577, 15.07], [9.722, 2.632, 20.016], [3.183, 1.863, 16.094], [2.201, 4.132, 15.869], [4.962, 4.514, 15.424], [10.302, 3.52, 18.451], [3.863, 7.392, 17.235]]}, "structure_after_r2SCAN": {"cell_angstrom": [10.5, 10.5, 30.0], "elements": "O O O O O O Si Si O Si Si O Si Si O O O Si O O O O O Si O Si O O O O O O Si O O Si Si Si O Si O O O O Si O O O Si O O Si Si Si O Si O O O Si O Si O O O Si O O O Si O O O Hf O Hf O O Hf O O O O O Hf Hf O O O O O O Hf O Hf O O O O Hf O O O O O O Hf Hf Hf Hf O O Hf O O O Hf Hf O O O Hf O O O Hf Hf Hf O Hf O O O Hf Hf O O Hf O O O O O Hf O O O O Nb O O O O O O Nb Nb O Nb O Nb O Sr O O Sr O Nb O", "tags": "0100101101011100000011111000011001011101100101010000111000100011111111112112211222121222121121121111222111121211222221222121222221211211121121111111111111111111111111111", "positions_angstrom": [[6.141, 8.973, 7.552], [1.244, 4.456, 13.081], [9.391, 1.949, 9.312], [10.166, 5.298, 6.506], [1.043, 7.857, 10.144], [6.963, 2.756, 8.664], [8.364, 3.209, 9.444], [1.806, 0.369, 13.078], [1.742, 6.793, 5.734], [4.526, 8.74, 10.694], [8.683, 5.002, 7.112], [8.725, 0.107, 11.423], [1.309, 5.962, 13.689], [10.304, 8.36, 18.931], [5.403, 3.307, 6.707], [3.148, 7.397, 7.911], [1.824, 9.548, 8.235], [3.17, 6.574, 6.506], [3.683, 3.306, 8.684], [4.172, 9.455, 9.301], [5.389, 9.868, 11.47], [6.662, 4.31, 12.953], [7.281, 9.502, 13.624], [3.804, 3.228, 10.304], [5.136, 7.291, 10.41], [0.199, 6.823, 6.256], [8.494, 9.266, 6.828], [4.538, 7.1, 5.778], [6.724, 8.22, 5.257], [4.53, 1.835, 10.731], [1.285, 1.886, 12.942], [7.877, 6.436, 6.891], [0.592, 8.653, 8.822], [2.332, 3.261, 10.965], [10.077, 9.801, 9.305], [9.014, 0.382, 9.837], [1.618, 8.32, 11.572], [8.724, 9.916, 12.911], [7.638, 0.006, 9.066], [9.133, 7.001, 13.639], [1.934, 6.719, 18.677], [3.407, 5.007, 6.758], [8.854, 4.558, 8.686], [1.295, 7.116, 12.568], [5.357, 8.448, 6.195], [8.712, 5.854, 12.565], [4.016, 9.436, 6.537], [6.961, 5.664, 10.675], [8.147, 7.855, 6.046], [7.968, 3.675, 6.427], [6.979, 1.038, 6.719], [7.304, 10.127, 7.54], [4.754, 0.799, 11.972], [5.455, 5.741, 10.145], [5.708, 1.489, 13.051], [4.506, 4.257, 7.673], [0.11, 7.644, 7.658], [5.345, 5.358, 8.587], [9.391, 8.396, 12.847], [3.329, 9.028, 7.986], [9.567, 7.525, 5.278], [6.842, 2.643, 7.055], [8.294, 3.548, 11.036], [9.376, 0.436, 13.959], [3.231, 8.388, 11.603], [7.703, 4.838, 11.829], [4.556, 4.587, 10.852], [1.221, 9.184, 18.844], [5.591, 7.27, 14.8], [2.193, 3.21, 12.582], [1.111, 9.795, 12.044], [1.674, 10.268, 14.571], [10.46, 3.136, 24.422], [8.771, 0.664, 20.334], [7.323, 2.325, 14.905], [10.459, 9.827, 22.897], [5.209, 8.708, 22.609], [7.217, 1.621, 19.437], [5.422, 6.026, 20.221], [5.208, 5.986, 22.41], [5.21, 3.457, 22.6], [6.957, 3.137, 24.419], [3.512, -0.386, 20.717], [8.709, 8.712, 22.604], [5.323, 0.752, 20.158], [6.959, 4.575, 22.89], [10.461, 5.943, 24.362], [10.457, 0.693, 24.374], [7.04, 4.776, 20.785], [1.708, 8.707, 22.605], [4.442, 7.634, 19.81], [3.478, 4.932, 20.571], [1.708, 7.234, 23.994], [6.944, 9.998, 20.711], [9.083, 5.823, 16.648], [8.71, 3.462, 22.608], [8.623, 2.414, 17.354], [8.255, 7.233, 14.978], [10.248, -0.473, 16.497], [3.183, 8.162, 18.409], [5.216, 0.736, 22.413], [8.709, 5.989, 22.407], [3.456, 8.383, 24.424], [5.632, 5.102, 18.436], [9.036, 9.481, 19.051], [7.175, 7.225, 19.785], [5.513, 5.894, 16.453], [1.709, 1.988, 23.998], [7.144, 8.849, 18.539], [5.208, 7.236, 23.996], [7.339, 4.893, 16.48], [3.804, 1.224, 18.696], [10.461, 4.573, 22.89], [3.459, 5.94, 24.366], [1.713, 5.984, 22.408], [10.457, 8.384, 24.421], [3.459, 9.821, 22.896], [6.987, 3.366, 18.323], [6.958, 5.943, 24.365], [6.959, 8.385, 24.422], [8.71, 0.741, 22.413], [1.795, 0.512, 20.172], [1.711, 3.455, 22.604], [2.917, 9.73, 17.009], [3.46, 3.134, 24.421], [3.46, 4.573, 22.891], [8.708, 7.239, 23.992], [5.21, 1.989, 23.995], [3.461, 0.692, 24.365], [8.698, 5.874, 20.285], [1.705, 0.734, 22.416], [10.544, -0.221, 20.869], [5.471, 9.948, 18.467], [6.959, 9.827, 22.898], [8.794, 1.055, 15.804], [8.722, 4.756, 18.595], [10.312, 7.291, 20.193], [8.709, 1.989, 23.999], [0.287, 1.995, 16.105], [7.662, 9.979, 16.55], [6.963, 0.694, 24.373], [10.315, 4.78, 20.863], [2.435, 2.325, 20.485], [1.482, 5.661, 20.206], [3.382, 0.355, 12.704], [5.844, 2.098, 17.095], [1.244, 1.359, 18.223], [1.282, 4.068, 18.929], [1.345, 0.323, 16.481], [6.753, 7.589, 17.05], [3.59, 3.201, 13.364], [2.491, 6.114, 14.707], [3.47, 3.786, 17.588], [10.376, 6.277, 14.453], [10.466, 4.461, 16.652], [4.577, 0.749, 16.923], [5.861, 3.093, 14.113], [5.279, 2.878, 19.84], [6.716, 8.71, 15.271], [9.676, 7.417, 17.74], [3.506, 3.284, 19.275], [5.21, 9.881, 15.594], [3.374, 8.32, 14.804], [9.818, 2.22, 19.661], [3.228, 1.521, 15.963], [2.372, 3.817, 15.57], [5.002, 4.275, 15.32], [10.491, 2.944, 18.009], [3.993, 7.143, 16.96]]}, "run_times": ["melt and quench of 2 cells with the learned potential PET-MAD, 64 runs (169 atoms): 2,205 to 4,944 s each on 4 vCPUs (AMD EPYC, Intel Xeon).", "r²SCAN relaxation, 128 runs (169 atoms): 111 to 1,099 s each on 16 vCPUs (AMD EPYC, Intel Xeon).", "HSE06 single point, 4 runs (169 atoms): 455 to 618 s each on 16 vCPUs (AMD EPYC)."]}